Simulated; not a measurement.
{"formula": "Y3Al4", "space_group": "Immm", "property": "Bader charges", "method": {"name": "r²SCAN, with Bader's analysis of the density", "program": "our DFT code", "known_error": "In our tests on over 100 crystals, our DFT code's and VASP's mean charges of an element differed by 0.01 e in the median, and by about 0.3 e at most, in perchlorates, where our DFT code's match a calculation with all the electrons."}, "notes": ["Sites are numbered by element in the order of the structure's list, and are given only where an element's atoms differ by 0.05 e or more.", "A Bader charge is not an oxidation state: in a salt it's usually smaller, and in an alloy it also counts how the atoms share the space.", "Our own script averages the atoms' charges, and gives any maximum of the density on a bond between two like atoms of a non-metal or metalloid to those atoms.", "Electrons between the atoms, as in an electride, count as an atom's unless the density has a maximum there.", "The remaining notes are on the crystal's structure and ground state.", "r²SCAN can give a metal moments that are too large, or that the real one lacks, and can choose the wrong order."], "caution": "The crystal's structure or ground state is in some doubt; see the notes after the results.", "values": {"mean_charges_e": {"Y": 1.37, "Al": -1.03}, "charges_of_unlike_sites_e": {"Y1": 1.49, "Y2": 1.3, "Al1": -0.89, "Al2": -1.16}, "mean_basin_volumes_Å3": {"Y": 18.5, "Al": 26.4}}, "structure": {"cell": {"a": 3.698, "b": 4.456, "c": 19.596}, "sites": [["Y", "2a", 0, 0, 0], ["Y", "4j", 0.5, 0, 0.3061], ["Al", "4i", 0, 0, 0.4339], ["Al", "4j", 0.5, 0, 0.1388]], "relaxed_in": "r²SCAN", "starting_structure": "a calculated one from the Alexandria database"}, "ground_state": {"method": "r²SCAN", "program": "our DFT code", "energy_above_hull_meV_per_atom": 26, "magnetic_order": "ferromagnetic", "kind_of_order_is_decided_in_this_method": false}, "notes_on_the_results": {"notes": ["The remaining notes are on the crystal's structure and ground state.", "The magnetic order is undecided, since the lowest states are too close to rank with confidence."]}, "run_times": {"this_property": ["Our DFT code, r²SCAN single point with Bader charges (7 atoms, 560 k-points, spin-polarised): 18 s on 16 vCPUs (AMD EPYC)."]}}